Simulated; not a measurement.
{"formula": "Ca2AgGa7", "space_group": "P4mm", "property": "electric field gradients and quadrupole couplings", "method": {"name": "r²SCAN", "program": "dft", "known_error": "In our tests on 74 crystals, 83 quadrupole couplings of various elements lay typically 10% from the measured ones, and within 25% four times in five, though small ones can be far off."}, "notes": ["The gradients are for atoms at rest. Vzz is the tensor's principal value of largest size. A coupling is the size of eQVzz/h, for the isotope's tabulated quadrupole moment Q (Stone, IAEA, INDC(NDS)-0833, 2021). A site's number counts its element's sites in the structure's order."], "caution": "Some of these results are doubtful; see the notes after them.", "structure": {"cell": {"a": 4.193, "c": 11.271}, "sites": [["Ca", "1a", 0, 0, 0], ["Ca", "1b", 0.5, 0.5, 0.4992], ["Ag", "1a", 0, 0, 0.3866], ["Ga", "1a", 0, 0, 0.6119], ["Ga", "1b", 0.5, 0.5, 0.1067], ["Ga", "1b", 0.5, 0.5, 0.8877], ["Ga", "2c", 0.5, 0, 0.2431], ["Ga", "2c", 0.5, 0, 0.7512]], "relaxed_in": "r²SCAN", "starting_structure": "a guess, made by putting other elements into another crystal's structure, and relaxing or resizing it with learned potentials"}, "values": {"sites": {"Ca1": {"Vzz_1e21_V_per_m2": 1.0, "asymmetry": 0.0, "isotope": "43Ca", "quadrupole_coupling_size_MHz": 0.987, "highest_NQR_line_MHz": 0.212}, "Ca2": {"Vzz_1e21_V_per_m2": 1.58, "asymmetry": 0.0, "isotope": "43Ca", "quadrupole_coupling_size_MHz": 1.56, "highest_NQR_line_MHz": 0.334}, "Ag": {"Vzz_1e21_V_per_m2": -8.07, "asymmetry": 0.0}, "Ga1": {"Vzz_1e21_V_per_m2": -5.61, "asymmetry": 0.0, "Vzz_axis": "along c (towards a neighbouring Ag)", "isotope": "69Ga", "quadrupole_coupling_size_MHz": 23.2, "highest_NQR_line_MHz": 11.6}, "Ga2": {"Vzz_1e21_V_per_m2": -1.63, "asymmetry": 0.0, "Vzz_axis": "along c (towards a neighbouring Ga)", "isotope": "69Ga", "quadrupole_coupling_size_MHz": 6.74, "highest_NQR_line_MHz": 3.37}, "Ga3": {"Vzz_1e21_V_per_m2": -3.21, "asymmetry": 0.0, "Vzz_axis": "along c (towards a neighbouring Ga)", "isotope": "69Ga", "quadrupole_coupling_size_MHz": 13.3, "highest_NQR_line_MHz": 6.63}, "Ga4": {"Vzz_1e21_V_per_m2": -5.85, "asymmetry": 0.02, "Vzz_axis": "along c", "isotope": "69Ga", "quadrupole_coupling_size_MHz": 24.2, "highest_NQR_line_MHz": 12.1}, "Ga5": {"Vzz_1e21_V_per_m2": -5.31, "asymmetry": 0.19, "Vzz_axis": "along c", "isotope": "69Ga", "quadrupole_coupling_size_MHz": 22.0, "highest_NQR_line_MHz": 11.0}}}, "ground_state": {"method": "r²SCAN", "program": "dft", "energy_above_hull_meV_per_atom": 3, "magnetic_order": "none"}, "notes_on_the_results": {"notes": ["By Löwdin's projections, Ga1's p orbital along the axis of Vzz holds 0.94 electrons, and the two across it 0.75 each on average; Ga4's p orbital along the axis of Vzz holds 0.90 electrons, and the two across it 0.67 each on average; Ga5's p orbital along the axis of Vzz holds 0.79 electrons, and the two across it 0.62 each on average. These counts move charge from anions to cations, so they compare only between sites with like neighbours, and to about 0.03 electron. In our tests such counts followed large changes of a gradient, but not always those of about 10%.", "At Ca1, Ca2 and Ag, a coarser mesh of k-points may change the gradient by up to a quarter, or by 0.04 × 10²¹ V/m² where it is small."]}, "run_times": {"this_property": ["r²SCAN single point with electric field gradients, 2 runs (10 atoms): 12 s (968 k-points) and 21 s (1,960 k-points) on 16 vCPUs (AMD EPYC).", "r²SCAN single point (10 atoms, 432 k-points): 36 s on 4 vCPUs (AMD EPYC).", "Together these used 11 vCPU-minutes."]}}